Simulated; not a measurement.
{"material": "AlN with Zn on 6.25% of the cation sites and compensating vacancies on 2.08% of the N sites, stress-free", "wanted": "its permittivity, stiffness and piezoelectric constants", "series": ["AlN with 3 X on cation sites and 1 anion vacancy, in a cell of 48 formula units, stress-free: the element X changes", "Wurtzites with 3 Zn on cation sites and 1 anion vacancy, in a cell of 48 formula units, stress-free: the host changes", "AlN with 3n Zn on cation sites and n anion vacancies, in a cell of 48 formula units, stress-free: the number n changes"], "method": "Plane-wave PAW DFT in our DFT code, at 0 K, in a neutral periodic cell of 48 formula units, Al45Zn3N47, with a smooth cutoff centred at 570 eV (510 in HSE06). Structures were searched with the learned potential PET-MAD, and relaxed on the forces of r²SCAN+rVV10. The cations are in one fixed quasi-random arrangement. Vacancies and guest anions are on the lowest sites that a search of the stress-free phase found. The cell's a and c are relaxed, and it keeps its hexagonal shape. Values in r²SCAN, PBEsol, LDA and HSE06 are each relaxed again in that functional, on its own lattice. Gaps are between the last filled and the first empty level on four k-points that include Γ, after a search for lower electronic states. Optical permittivities and Born charges are by perturbation theory, on k-points that our DFT code refines. The ions' harmonic response, the stiffness and the Berry phases are by finite differences on the k-point (¼, ¼, ¼), and in HSE06 on those four points.", "definitions": "Permittivities are relative and at fixed strain, stiffnesses are at fixed field, and piezoelectric constants are the proper ones. All are those of one domain, with no part from moving walls, hopping defects or a change of phase. Axis 3 is c, from a cation to the anion that it bonds along c, and the tensors are averaged about it. d33f = e33/C33 and e31f = e31 − e33·C13/C33 are a clamped film's, kt² = e33²/(e33² + ε₀·ε33·C33), and the sound speed is the longitudinal one at open circuit. The effective polar frequency is that at which one vibration with all the Born charges' strength would give the ions' part of the permittivity. The shifts are means along axis 3, for a field or a strain along it, and linearity is tested only there. Coordinations are Hoppe's effective ones.", "known_errors": ["Mean errors of r²SCAN+rVV10 against measurements at room temperature, with marks that were set beforehand: undoped wurtzites' stiffness, 5% on 15 values (mark 10%); undoped wurtzites' piezoelectric constants, 17% on 6 values (mark 20%); undoped wurtzites' static permittivity, 8% on 5 values (mark 15%); AlScN's stiffness, 5% on 14 values (mark 10%) and 8% on 6 changes with doping (mark 50%); AlScN's piezoelectric constants e, 10% on 11 values (mark 20%) and 22% on 2 changes with doping (mark 50%); AlScN's piezoelectric constants d, 13% on 7 values (mark 30%); d33 in wurtzite alloys other than AlScN, 57% on 4 values (mark 30%), which misses; their gain in d33, 37% on 6 changes with doping (mark 50%); AlN alloys' coupling, 36% on 7 values (mark 30%) and 65% on 2 changes with doping (mark 50%), which misses; AlN alloys' sound speed, 6% on 5 values (mark 7%) and 20% on 3 changes with doping (mark 50%); AlN alloys' static permittivity, 19% on 8 values (mark 20%); wurtzites' optical permittivity, 12% on 11 values (mark 10%) and 37% on 5 changes with doping (mark 50%), which misses.", "For AlN and its alloys alone, the sizes were off by these amounts: static permittivity −35 to +15% (9 values); constants e −13 to +24% (14 values); constants d −22 to +28% (9 values); coupling −4 to +94% (7 values); stiffness −16 to +14% (19 values); optical permittivity −6 to −3% (3 values).", "Most alloys' measured values are films' or resonators', and laboratories differ by up to about half, so that error may not all be the method's. Strained films, GaN's piezoelectric constants and hosts other than AlN, GaN and ZnO weren't checked against measurements.", "Against denser k-meshes, in three alloys, the semilocal permittivities, stiffnesses and e33 moved by 0.2% at most, and the shears' e by under 2%.", "In 8 polar cells VASP, along our DFT code's patterns of shifts, differed on average by 12.6% in the ions' part of ε33, 1.2% in e33 and 0.3% in C33.", "In 12 nitride alloys, the standard deviation between two or three quasi-random arrangements was 0 to 8% in e33, 1 to 12% in d33f and 0 to 5% in ε33."], "phases": {"wurtzite": {"static_permittivity_33": {"r²SCAN+rVV10": 9.55, "r²SCAN": 9.54, "PBEsol": 10.29, "LDA": 10.0, "HSE06": 9.41}, "static_permittivity_11": {"r²SCAN+rVV10": 7.94, "r²SCAN": 7.95, "PBEsol": 8.48, "LDA": 8.27, "HSE06": 7.87}, "optical_permittivity_33": {"r²SCAN+rVV10": 4.59, "r²SCAN": 4.56, "PBEsol": 5.03, "LDA": 4.92, "HSE06": 4.42}, "optical_permittivity_11": {"r²SCAN+rVV10": 4.33, "r²SCAN": 4.31, "PBEsol": 4.72, "LDA": 4.62, "HSE06": 4.21}, "e33_C_per_m2": {"r²SCAN+rVV10": 1.56, "r²SCAN": 1.51, "PBEsol": 1.64, "LDA": 1.7, "HSE06": 1.56}, "e31_C_per_m2": {"r²SCAN+rVV10": -0.56, "r²SCAN": -0.54, "PBEsol": -0.59, "LDA": -0.61, "HSE06": -0.55}, "e15_C_per_m2": {"r²SCAN+rVV10": -0.32, "r²SCAN": -0.3, "PBEsol": -0.35, "LDA": -0.36, "HSE06": -0.32}, "d33_pm_per_V": {"r²SCAN+rVV10": 5.8, "r²SCAN": 5.6, "PBEsol": 6.8, "LDA": 6.8, "HSE06": 5.9}, "d31_pm_per_V": {"r²SCAN+rVV10": -2.3, "r²SCAN": -2.2, "PBEsol": -2.7, "LDA": -2.7, "HSE06": -2.3}, "d15_pm_per_V": {"r²SCAN+rVV10": -2.9, "r²SCAN": -2.7, "PBEsol": -3.4, "LDA": -3.5, "HSE06": -2.9}, "d33f_pm_per_V": {"r²SCAN+rVV10": 4.45, "r²SCAN": 4.29, "PBEsol": 5.09, "LDA": 5.02, "HSE06": 4.47}, "e31f_C_per_m2": {"r²SCAN+rVV10": -1.03, "r²SCAN": -0.98, "PBEsol": -1.12, "LDA": -1.16, "HSE06": -1.03}, "thickness_coupling_kt2_percent": {"r²SCAN+rVV10": 7.6, "r²SCAN": 7.1, "PBEsol": 8.4, "LDA": 8.8, "HSE06": 7.7}, "C33_GPa": {"r²SCAN+rVV10": 351, "r²SCAN": 351, "PBEsol": 323, "LDA": 338, "HSE06": 349}, "C11_GPa": {"r²SCAN+rVV10": 374, "r²SCAN": 373, "PBEsol": 347, "LDA": 364, "HSE06": 373}, "C12_GPa": {"r²SCAN+rVV10": 136, "r²SCAN": 133, "PBEsol": 131, "LDA": 138, "HSE06": 135}, "C13_GPa": {"r²SCAN+rVV10": 106, "r²SCAN": 103, "PBEsol": 104, "LDA": 110, "HSE06": 107}, "C44_GPa": {"r²SCAN+rVV10": 110, "r²SCAN": 111, "PBEsol": 100, "LDA": 104, "HSE06": 111}, "sound_speed_along_c_km_per_s": {"r²SCAN+rVV10": 10.58, "r²SCAN": 10.57, "PBEsol": 10.22, "LDA": 10.36, "HSE06": 10.55}, "gap_eV": {"r²SCAN+rVV10": 1.72, "r²SCAN": 1.82, "PBEsol": 1.44, "LDA": 1.45, "HSE06": 2.71}, "lattice_constants_A": {"r²SCAN+rVV10": [3.121, 4.993], "r²SCAN": [3.125, 5.001], "PBEsol": [3.13, 5.003], "LDA": [3.105, 4.964], "HSE06": [3.124, 4.991]}, "what_explains_them_in_r²SCAN+rVV10": {"c_over_a": 1.6, "mean_u": 0.3844, "least_and_most_buckling_of_a_column_A": [0.11, 0.64], "volume_per_cation_site_A3": 21.07, "density_g_per_cm3": 3.397, "by_element": {"Al": {"coordination": 3.9, "bond_A": 1.886, "bader_charge_e": 2.5, "born_charge_11_33_e": [2.53, 2.67], "shift_against_N_pm_per_MV_per_cm": 0.22, "shift_against_N_pm_per_percent_of_strain": 0.98}, "Zn": {"coordination": 3.6, "bond_A": 1.994, "bader_charge_e": 1.05, "born_charge_11_33_e": [1.63, 1.92], "shift_against_N_pm_per_MV_per_cm": 0.22, "shift_against_N_pm_per_percent_of_strain": 1.09}, "N": {"coordination": 4.0, "bond_A": 1.89, "bader_charge_e": -2.46, "born_charge_11_33_e": [-2.52, -2.68]}}, "largest_shear_stress_that_the_held_shape_leaves_GPa": 0.3, "vacancies'_and_guest_anions'_sites": [{"what": "anion vacancy", "bonded_sites": ["Al", "Al", "Al", "Zn"], "nearest_dopant_A": 1.9}], "effective_polar_frequency_11_33_per_cm": [659, 597], "ions'_part_of_the_permittivity_33": {"linear": 4.96, "between fields of ±1 MV/cm": 4.96}, "with_the_ions_clamped": {"e33_C_per_m2": -0.41, "C33_GPa": 452}, "ions'_part_of_e33_C_per_m2": {"linear": 1.97, "between strains of ±0.5%": 1.97}}}}, "changes": {"from": "AlN, stress-free", "the wurtzite phase's static permittivity along c": {"r²SCAN+rVV10": 0.4, "r²SCAN": 0.37, "PBEsol": 0.5, "LDA": 0.47, "HSE06": 0.26, "methods_agree_on_the_sign": "yes"}, "the wurtzite phase's e33, in C/m²": {"r²SCAN+rVV10": 0.05, "r²SCAN": 0.05, "PBEsol": 0.05, "LDA": 0.06, "HSE06": 0.03, "methods_agree_on_the_sign": "yes"}, "the wurtzite phase's d33 with its plane clamped, in pm/V": {"r²SCAN+rVV10": 0.53, "r²SCAN": 0.48, "PBEsol": 0.61, "LDA": 0.59, "HSE06": 0.45, "methods_agree_on_the_sign": "yes"}, "the wurtzite phase's thickness coupling kt², in %": {"r²SCAN+rVV10": 0.8, "r²SCAN": 0.7, "PBEsol": 0.8, "LDA": 0.9, "HSE06": 0.6, "methods_agree_on_the_sign": "yes"}, "the wurtzite phase's C33, in GPa": {"r²SCAN+rVV10": -33, "r²SCAN": -33, "PBEsol": -31, "LDA": -33, "HSE06": -32, "methods_agree_on_the_sign": "yes"}}, "r²SCAN+rVV10_structure_of_the_wurtzite_phase": {"cell_A": [[9.364, 0.0, 0.0], [0.0, 10.813, 0.0], [0.0, 0.0, 9.986]], "fractional_positions": {"Al": "0.0002 0.0000 0.9997; 0.1672 0.2509 0.9996; 0.0032 0.1630 0.2505; 0.1650 0.4169 0.2505; 0.0015 0.9989 0.4998; 0.1679 0.2507 0.5010; 0.0027 0.1659 0.7506; 0.1682 0.4176 0.7515; 0.9996 0.5013 0.9983; 0.1666 0.7500 0.0004; 0.9999 0.6693 0.2518; 0.1662 0.9150 0.2500; 0.0025 0.5029 0.5036; 0.1664 0.7521 0.5004; 0.0016 0.6681 0.7504; 0.1668 0.9171 0.7513; 0.3333 0.0000 0.9974; 0.5013 0.2506 0.0010; 0.3296 0.1624 0.2509; 0.4667 0.3992 0.2640; 0.4996 0.2450 0.5031; 0.3334 0.1648 0.7517; 0.3345 0.5019 0.0010; 0.4997 0.7503 0.9989; 0.3326 0.6692 0.2517; 0.4982 0.9175 0.2496; 0.3301 0.5037 0.5026; 0.4983 0.7518 0.5020; 0.3318 0.6687 0.7502; 0.4987 0.9190 0.7514; 0.6672 0.9997 0.9999; 0.8331 0.2500 0.9987; 0.6662 0.1639 0.2522; 0.8645 0.4004 0.2658; 0.6663 0.9973 0.5002; 0.8328 0.2446 0.5032; 0.6662 0.1643 0.7508; 0.8429 0.4123 0.7465; 0.6655 0.5013 0.9253; 0.8341 0.7510 0.9994; 0.8351 0.9184 0.2501; 0.6664 0.5001 0.5121; 0.8362 0.7518 0.5019; 0.6684 0.6774 0.7426; 0.8354 0.9192 0.7504", "Zn": "0.3333 0.9997 0.5024; 0.4876 0.4100 0.7474; 0.6656 0.6949 0.2654", "N": "0.0004 0.0011 0.1893; 0.1651 0.2516 0.1904; 0.0001 0.1676 0.4404; 0.1643 0.4182 0.4395; 0.0011 0.0015 0.6909; 0.1671 0.2514 0.6921; 0.0003 0.1676 0.9415; 0.1671 0.4181 0.9430; 0.9975 0.5007 0.1908; 0.1660 0.7479 0.1901; 0.9996 0.6655 0.4416; 0.1568 0.9120 0.4360; 0.0021 0.5005 0.6914; 0.1657 0.7516 0.6912; 0.9999 0.6662 0.9405; 0.1651 0.9160 0.9427; 0.3316 0.9997 0.1888; 0.5005 0.2475 0.1924; 0.3326 0.1786 0.4354; 0.5026 0.4181 0.4437; 0.3318 0.9996 0.7051; 0.5005 0.2379 0.6886; 0.3339 0.1690 0.9438; 0.5016 0.4181 0.9587; 0.3304 0.5006 0.1937; 0.4905 0.7525 0.1857; 0.3330 0.6677 0.4408; 0.5102 0.9112 0.4358; 0.3224 0.5067 0.6877; 0.4977 0.7526 0.6918; 0.3330 0.6666 0.9406; 0.5016 0.9172 0.9421; 0.6675 0.0003 0.1899; 0.8326 0.2499 0.1912; 0.6676 0.1655 0.4409; 0.8320 0.4157 0.4456; 0.6682 0.9986 0.6913; 0.8345 0.2477 0.6915; 0.6674 0.1673 0.9421; 0.8362 0.4155 0.9389; 0.8421 0.7540 0.1872; 0.6680 0.6635 0.4588; 0.8341 0.9171 0.4404; 0.6770 0.5040 0.7076; 0.8382 0.7540 0.6912; 0.6676 0.6710 0.9358; 0.8340 0.9178 0.9404"}}, "run_times": ["one phase's search with PET-MAD, and its r²SCAN+rVV10 relaxations in our DFT code, 2 runs (95 atoms): 227 to 707 s each on 8 vCPUs (AMD EPYC, Intel Xeon).", "r²SCAN+rVV10 relaxations and responses to fields and strains, for 1 phase, in our DFT code (95 atoms): 586 s on 16 vCPUs (AMD EPYC).", "the phases relaxed again in r²SCAN, in our DFT code, with steps from PET-MAD (95 atoms): 33 s on 8 vCPUs (AMD EPYC).", "r²SCAN relaxations and responses to fields and strains, for 1 phase, in our DFT code (95 atoms): 566 s on 16 vCPUs (AMD EPYC).", "the phases relaxed again in PBEsol, in our DFT code, with steps from PET-MAD (95 atoms): 43 s on 8 vCPUs (Intel Xeon).", "PBEsol relaxations and responses to fields and strains, for 1 phase, in our DFT code (95 atoms): 355 s on 16 vCPUs (AMD EPYC).", "the phases relaxed again in LDA, in our DFT code, with steps from PET-MAD (95 atoms): 25 s on 8 vCPUs (AMD EPYC).", "LDA relaxations and responses to fields and strains, for 1 phase, in our DFT code (95 atoms): 25 s on one H100.", "HSE06 relaxations and responses to fields and strains, for 1 phase, in our DFT code (95 atoms): 2,670 s on 16 vCPUs (AMD EPYC)."]}